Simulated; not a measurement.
{"formula": "CuCrO2", "space_group": "R-3m", "property": "relaxed structure and ground state", "method": {"name": "r²SCANh", "program": "dft", "in_general": "The crystal is relaxed with density functional theory in a plane-wave PAW code, using r²SCANh, a hybrid of r²SCAN with a tenth of exact exchange, with spin. DFT starts from a learned potential's guess (PET-MAD or PET-OMat) where that lies near the starting structure, and from the starting structure too where the guess goes far. A few collinear magnetic orders are tried wherever a moment survives, and the relaxation keeps the starting symmetry unless such an order lowers it. All this is at 0 K, for perfectly ordered crystals, without zero-point energy, spin–orbit coupling, a Hubbard U or long-range dispersion forces. Here r²SCAN relaxes each crystal first and searches its magnetic orders. r²SCANh then relaxes it again on a coarser k-mesh, and its energy is corrected to the usual mesh by the change that r²SCAN shows between the two. That leaves an error of about 2 meV per atom in an insulator, and up to 20 in a metal. Where both functionals give a crystal no moments and a gap of over 0.15 eV, and r²SCAN shows that the coarser mesh displaces its structure, that is corrected in the same way."}, "values": {"volume_Å3_per_atom": 10.82, "density_g_per_cm3": 5.66, "formation_energy_eV_per_atom": -1.834, "band_gap_eV": 2.92, "least_direct_gap_eV": 3.15, "magnetic_order": "antiferromagnetic", "net_spin_moment_μB_per_formula_unit": 0.0, "largest_atomic_spin_moment_μB": 2.44}, "structure": {"cell": {"a": 2.964, "c": 17.059}, "sites": [["Cu", "3a", 0, 0, 0], ["Cr", "3b", 0, 0, 0.5], ["O", "6c", 0, 0, 0.1077]], "relaxed_in": "r²SCANh", "starting_structure": "a measured one from the Crystallography Open Database", "before_relaxation": {"space_group": "R-3m", "cell": {"a": 2.973, "c": 17.1}, "sites": [["Cu", "3a", 0, 0, 0], ["Cr", "3b", 0, 0, 0.5], ["O", "6c", 0, 0, 0.1079]]}}, "measured": ["Measured at an unlisted temperature: a = 2.973 Å and c = 17.100 Å (Zeitschrift für Kristallographie 211, 482, 1996; COD 8104066). The relaxed volume is 0.8% smaller. In the measured cell, the relaxed fractional coordinates put every atom within 0.01 Å of its measured place."], "notes_on_the_results": {"notes": ["Relaxed CuCrO₂: space group R-3m, 4 atoms in the primitive cell, 10.82 Å³ per atom, 5.66 g/cm³", "Neighbours: Cu has 2 O at 1.84 Å (180° apart). Cr has 6 O at 1.99 Å [CrO₆ octahedron, angles 83 to 97°]. O has 1 Cu at 1.84 Å and 3 Cr at 1.99 Å. The shortest Cu–Cu distance is 2.96 Å, Cr–Cr 2.96 Å and Cu–Cr 3.32 Å.", "Formation energy: −1.834 eV per atom, from fcc Cu (space group Fm-3m), antiferromagnetic bcc Cr (space group Im-3m) and O₂ molecules.", "Magnetism: antiferromagnetic, with no net moment. Spins are opposed in 2/3 of the Cr–Cr pairs at 2.96 Å. The spins form (110) layers 1.5 Å apart, two up and two down. The moments within atomic spheres, whose radii are about 0.4 of each atom's shortest bond and so grow with it, are Cr ±2.44 μB. r²SCAN searched the magnetic orders from ten collinear starts, and its best with opposed spins was then relaxed in r²SCANh, as were parallel spins. In r²SCANh it lies 9.0 meV per Cr below them. In r²SCAN itself, the best order with opposed spins lies 17.2 meV per Cr below parallel spins.", "This order strains the crystal by up to 0.3% and shifts atoms by up to 0.01 Å, which is averaged out in the structure above.", "r²SCAN had relaxed the crystal to 10.82 Å³ per atom.", "Band gap (r²SCANh): 2.92 eV, indirect. The least direct gap is 3.15 eV. That is in the zone of the magnetic cell, which is 4 times as large as the crystal's primitive cell and folds its bands. On this structure r²SCAN's gap is 1.97 eV, and its least direct gap is 2.21 eV."]}, "run_times": {"this_calculation": ["r²SCAN single point, 18 runs: from 1 s (4 atoms, 196 k-points, light settings) to 28 s (16 atoms, 64 k-points, spin-polarised) on 4 vCPUs, summing to 3.1 min.", "r²SCAN single point, 4 runs (spin-polarised): from 8 s (16 atoms, 64 k-points, light settings) to 34 s (16 atoms, 400 k-points) on 16 vCPUs, summing to 78 s.", "r²SCAN relaxation, 2 runs (spin-polarised): 13 s (4 atoms, 256 k-points, 7 steps) and 26 s (8 atoms, 100 k-points, 8 steps) on 4 vCPUs (AMD EPYC).", "r²SCAN relaxation (16 atoms, 60 k-points, spin-polarised, 6 steps): 34 s on 16 vCPUs (AMD EPYC).", "r²SCANh single point, 4 runs (spin-polarised): from 26 s (4 atoms, 256 k-points) to 4.0 min (16 atoms, 64 k-points) on 16 vCPUs, summing to 11 min.", "PBEsol+U single point, 2 runs (spin-polarised): 2 s (4 atoms, 50 k-points) and 6 s (16 atoms, 20 k-points) on 4 vCPUs (AMD EPYC).", "r²SCANh relaxation, 2 runs (spin-polarised, 4 steps): 65 s (4 atoms, 256 k-points) and 7.3 min (16 atoms, 64 k-points) on 16 vCPUs (AMD EPYC).", "r²SCAN single point with band energies, 2 runs (16 atoms, 240 k-points, spin-polarised): 24 s (bands at 72 k-points) and 26 s (bands at 127 k-points) on 16 vCPUs (AMD EPYC).", "r²SCANh single point with band energies (16 atoms, 40 k-points, bands at 6 k-points, spin-polarised): 3.9 min on 16 vCPUs (Intel Xeon).", "Together these used 7.1 vCPU-hours."]}}